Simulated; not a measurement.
{"formula": "KPu2Br8", "space_group": "P-1", "property": "relaxed structure and formation energy", "method": {"name": "r²SCAN+rVV10", "program": "dft", "known_error": "On compounds of Pa to Cm in our tests, with or without rVV10, it missed over 50 measured formation enthalpies by 0.07 to 0.08 eV per atom and 147 volumes by 2.2% on average."}, "notes": ["A learned potential took the relaxation's first steps, and DFT finished it. No distortion of lower symmetry was looked for, except any that an order of spins or orbitals brings, so the crystal may be unstable against one.", "The values with spin–orbit coupling rest on a further run, with no atom moved and the spins started along c. All the others leave it out. With Pa to Cm we haven't tested the coupling's effect on the formation energy against measurement, and it can differ much between functionals and between programs.", "The hull is built from a list of measured and predicted phases of these elements, in the same method. Most of those were relaxed by a learned potential and then loosely by DFT, which in a few left the potential's cell as it was.", "In our tests the cohesive energies of Th to Cm missed by up to 1 eV per atom.", "The density takes Pu's mass number as 244.", "The states at the Fermi level are averaged over about 0.1 eV.", "A label such as Br1 counts that element's sites, in the structure's order.", "The formation energy is relative to bcc K, distorted δ-Pu (not its usual form, antiferromagnetic in r²SCAN+rVV10, unlike the real metal) and solid Br₂.", "Our list of phases has no other structure of this formula, so none was compared.", "A partly filled 5f shell has several states in r²SCAN, and a calculation can end in one that is up to 0.1 eV per atom above the lowest, with another gap and another ranking of the magnetic orders. An order of the 5f electrons can distort a crystal far more here than it really does: in our tests it strained a cubic one by 3.5%.", "The moments on plutonium are the spins alone, without the orbital moment, which opposes the spin and is usually as large or larger. The real moments on plutonium, and their order, may be quite different, or they may vanish.", "Plutonium has no stable isotope, so this crystal is radioactive.", "r²SCAN+rVV10 can give a metal moments that are too large, or that the real one lacks, and can choose the wrong order."], "caution": "Some of these results are doubtful; see the notes after them.", "values": {"formation_energy_eV_per_atom": -1.774, "energy_above_hull_meV_per_atom": 32, "cohesive_energy_eV_per_atom": 3.61, "band_gap_eV": 0.0, "states_at_fermi_level_per_eV_per_atom": 0.63, "unenhanced_sommerfeld_coefficient_mJ_per_K2_per_mol_of_atoms": 1.48, "density_g_per_cm3": 5.05, "volume_Å3_per_atom": 34.89, "magnetic_order": "ferromagnetic", "kind_of_order_is_decided_in_this_method": false, "net_moment_μB_per_formula_unit": 9.0, "formation_energy_with_spin_orbit_eV_per_atom": -1.772, "band_gap_with_spin_orbit_eV": 0.0, "states_at_fermi_level_with_spin_orbit_per_eV_per_atom": 0.76, "dimensions_of_bonding": 3, "is_polar": false, "nearest_neighbours_Å": {"Pu–Br": 2.71, "K–Br": 3.29}, "neighbours": {"K": "6 Br (2 at 3.29, 2 at 3.33 and 2 at 3.41 Å)", "Pu": "7 Br at 2.71 to 2.96 Å", "Br1": "2 Pu at 2.91 and 2.96 Å (106° apart) and 1 K at 3.33 Å", "Br2": "1 Pu at 2.71 Å and 1 K at 3.29 Å", "Br3": "2 Pu at 2.92 and 2.94 Å (107° apart) and 1 K at 3.41 Å", "Br4": "2 Pu at 2.88 and 2.89 Å (99° apart)"}, "lowest_mixture_of_other_formulas": [{"formula": "K2PuBr6", "space_group": "P2_1/c", "share_of_atoms": 0.409, "formation_energy_eV_per_atom": -1.814, "structure_is_from": "Alexandria"}, {"formula": "PuBr3", "space_group": "C2/m", "share_of_atoms": 0.364, "formation_energy_eV_per_atom": -1.936, "structure_is_from": "the Materials Project"}, {"formula": "PuBr4", "space_group": "C2/c", "share_of_atoms": 0.227, "formation_energy_eV_per_atom": -1.583, "structure_is_by_analogy": true}], "energy_above_that_mixture_meV_per_atom": 32}, "structure": {"cell": {"a": 6.854, "b": 7.116, "c": 8.387, "alpha": 73.45, "beta": 82.46, "gamma": 79.1}, "sites": [["K", "1a", 0, 0, 0], ["Pu", "2i", 0.3096, 0.3213, 0.4361], ["Br", "2i", 0.08, 0.7265, 0.3876], ["Br", "2i", 0.1536, 0.3148, 0.1572], ["Br", "2i", 0.3563, 0.935, 0.6882], ["Br", "2i", 0.4088, 0.4137, 0.7259]], "relaxed_in": "r²SCAN+rVV10", "before_relaxation": {"source": "a calculated one from the Alexandria database", "space_group": "C2/m", "cell": {"a": 13.139, "b": 8.624, "c": 8.295, "beta": 103.23}, "sites": [["K", "2a", 0, 0, 0], ["Pu", "4i", 0.2639, 0, 0.5164], ["Br", "4i", 0.1873, 0, 0.7955], ["Br", "4i", 0.3526, 0, 0.254], ["Br", "8j", 0.1136, 0.2273, 0.3566]]}}, "notes_on_the_results": {"notes": ["The crystal's relaxation began in space group C2/m with 11 atoms in the primitive cell, and didn't keep that symmetry.", "Through its 7 Br, Pu shares edges with 3 Pu. That count leaves out K.", "The magnetic order is undecided, since the lowest states are too close to rank with confidence.", "Any gap is under 0.05 eV. Its Fermi level lies about 0.1 eV above a gap of about 0.7 eV, with 1 electron between them for every 11 atoms. r²SCAN puts the filled 5f levels of plutonium too high and the empty ones too low, which can close a gap, and then makes its magnetic order unreliable. Such salts are usually insulators, so the real crystal may well have a gap."]}, "run_times": {"relaxation_and_ground_state": ["The learned potential PET-OMat, first guess at the structure, which DFT may not use (11 atoms): 7 s on 4 vCPUs (Intel Xeon).", "r²SCAN+rVV10 single point (11 atoms, 24 k-points, spin-polarised): 2.2 min on 4 vCPUs (Intel Xeon).", "r²SCAN+rVV10 single point, 41 runs (spin-polarised): from 17 s (11 atoms, 48 k-points, light settings) to 25 min (22 atoms, 120 k-points) on 16 vCPUs (Intel Xeon), summing to 2.7 h.", "r²SCAN+rVV10 relaxation, 9 runs (spin-polarised): from 3.4 min (22 atoms, 24 k-points, 2 steps) to 42 min (22 atoms, 64 k-points, 5 steps) on 16 vCPUs (Intel Xeon), summing to 2.5 h.", "r²SCAN+rVV10 relaxation, 3 runs (22 atoms, spin-polarised): from 5.1 min (30 k-points, 2 steps) to 71 min (60 k-points, 29 steps) on 32 vCPUs (Intel Xeon), summing to 2.3 h.", "r²SCAN+rVV10 relaxation, with its SCF unconverged, 3 runs (22 atoms, spin-polarised): from 6.4 min (30 k-points) to 21 min (60 k-points) on 16 vCPUs (Intel Xeon), summing to 34 min.", "r²SCAN+rVV10 single point with band energies, 2 runs (11 atoms, 252 k-points, spin-polarised): 4.9 min (bands at 325 k-points) and 5.0 min (bands at 37 k-points) on 16 vCPUs (Intel Xeon).", "r²SCAN+rVV10 single point with density of states (11 atoms, 60 k-points, 480-point k-mesh for the density of states, spin-polarised): 2.4 min on 16 vCPUs (Intel Xeon).", "r²SCAN+rVV10+SOC single point with density of states (11 atoms, 60 k-points, 480-point k-mesh for the density of states): 11 min on 16 vCPUs (Intel Xeon).", "Together these used 172 vCPU-hours."]}}